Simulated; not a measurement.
{"formula": "C15H18N2O", "space_group": "P1", "property": "effective masses", "method": {"name": "r²SCAN+rVV10 without spin–orbit coupling or phonons, as the bare bands' conductivity masses, averaged over each edge's carriers at 300 K", "program": "The DFT code and BoltzTraP2 26.3.1"}, "notes": ["A carrier's mass is the harmonic mean over directions.", "The distance to the next band is the least at one k-point, among the states within 0.1 eV of the edge.", "Values are capped at 50 mₑ. A heavier mass is only rough, and the interpolation's noise can make it far too light.", "Coordinates of k are in the reciprocal axes of the conventional cell.", "The remaining notes are on the crystal's structure and ground state.", "In a crystal of molecules, the gap in r²SCAN+rVV10 was typically 35 to 45% narrower than by G₀W₀ in our tests."], "caution": "Some of these results are doubtful; see the notes after them.", "values": {"electron_mass_mₑ": 2.6, "electron_masses_by_direction_mₑ": {"at 4° from a": 1.7, "at 5° from b": 1.9, "normal to the ab plane": "over 50"}, "electron_density_of_states_mass_mₑ": 2.9, "effective_density_of_conduction_states_at_300_K_per_cm3": 1.3e+20, "conduction_bottom_at": "zone-boundary point k = (0, 0, 0.5)", "distance_to_the_next_conduction_band_eV": 0.26, "hole_mass_mₑ": 5.6, "hole_masses_by_direction_mₑ": {"along a": 1.9, "at 4° from c": "over 50", "normal to the ac plane": "over 50"}, "hole_density_of_states_mass_mₑ": 7.2, "effective_density_of_valence_states_at_300_K_per_cm3": 4.8e+20, "valence_top_at": "zone-boundary point k = (0.5, 0, 0.5)", "distance_to_the_next_valence_band_eV": 0.11}, "structure": {"cell": {"a": 5.086, "b": 8.707, "c": 14.269, "alpha": 82.56, "beta": 85.84, "gamma": 89.27}, "sites": [["C", "1a", 0, 0, 0], ["C", "1a", 0.0366, 0.6346, 0.5004], ["C", "1a", 0.0578, 0.1956, 0.5213], ["C", "1a", 0.0598, 0.9438, 0.8386], ["C", "1a", 0.1632, 0.846, 0.5614], ["C", "1a", 0.1806, 0.3284, 0.7016], ["C", "1a", 0.2388, 0.7456, 0.4969], ["C", "1a", 0.2236, 0.0928, 0.9853], ["C", "1a", 0.2819, 0.0383, 0.8229], ["C", "1a", 0.3097, 0.9765, 0.5892], ["C", "1a", 0.3188, 0.1977, 0.658], ["C", "1a", 0.3216, 0.4824, 0.1098], ["C", "1a", 0.3629, 0.1118, 0.897], ["C", "1a", 0.3869, 0.6057, 0.9417], ["C", "1a", 0.4326, 0.0676, 0.7277], ["C", "1a", 0.4294, 0.5789, 0.1821], ["C", "1a", 0.4544, 0.3248, 0.2445], ["C", "1a", 0.4717, 0.4979, 0.0143], ["C", "1a", 0.5254, 0.6269, 0.8533], ["C", "1a", 0.5608, 0.7299, 0.1412], ["C", "1a", 0.5593, 0.0572, 0.3362], ["C", "1a", 0.6138, 0.1841, 0.2692], ["C", "1a", 0.6927, 0.5086, 0.318], ["C", "1a", 0.6963, 0.4098, -0.0031], ["C", "1a", 0.7521, 0.5403, 0.8371], ["C", "1a", 0.7788, 0.9557, 0.3335], ["C", "1a", 0.8363, 0.4313, 0.9089], ["C", "1a", 0.842, 0.6714, 0.5665], ["C", "1a", 0.9194, 0.9251, 0.9266], ["C", "1a", 0.9602, 0.024, 0.2646], ["H", "1a", 0.003, 0.2861, 0.7442], ["H", "1a", 0.1545, 0.9875, 0.241], ["H", "1a", 0.1265, 0.4206, 0.6471], ["H", "1a", 0.1143, 0.5126, 0.1006], ["H", "1a", 0.2238, 0.2497, 0.475], ["H", "1a", 0.2098, 0.6731, 0.954], ["H", "1a", 0.3095, 0.3783, 0.7477], ["H", "1a", 0.2908, 0.1506, 0.0421], ["H", "1a", 0.2617, 0.6027, 0.2324], ["H", "1a", 0.2935, 0.3288, 0.3012], ["H", "1a", 0.4211, 0.752, 0.4531], ["H", "1a", 0.3777, 0.0389, 0.3799], ["H", "1a", 0.471, 0.0093, 0.5341], ["H", "1a", 0.4845, 0.2453, 0.6084], ["H", "1a", 0.428, 0.8018, 0.097], ["H", "1a", 0.4558, 0.7108, 0.7975], ["H", "1a", 0.5376, 0.1839, 0.886], ["H", "1a", 0.5253, 0.5275, 0.3692], ["H", "1a", 0.638, 0.094, 0.7378], ["H", "1a", 0.6138, 0.7956, 0.1973], ["H", "1a", 0.6535, 0.619, 0.5895], ["H", "1a", 0.7387, 0.7082, 0.0973], ["H", "1a", 0.7581, 0.3216, 0.0517], ["H", "1a", 0.8089, 0.6144, 0.3041], ["H", "1a", 0.8153, 0.4155, 0.3506], ["H", "1a", 0.7468, 0.8514, 0.9376], ["H", "1a", 0.8059, 0.8472, 0.3778], ["H", "1a", 0.8623, 0.5574, 0.7686], ["H", "1a", 0.8004, 0.8592, 0.6452], ["H", "1a", 0.8895, 0.9857, 0.0685], ["H", "1a", 0.9681, 0.242, 0.1831], ["H", "1a", 0.9542, 0.1188, 0.4817], ["H", "1a", 0.9224, 0.2869, 0.5398], ["H", "1a", 1.0112, 0.3623, 0.8969], ["H", "1a", 1.0002, 0.8822, 0.7824], ["H", "1a", 1.0342, 0.5387, 0.4597], ["O", "1a", 0.3345, 0.3251, 0.156], ["O", "1a", 0.4291, 0.9336, 0.6779], ["N", "1a", 0.1466, 0.109, 0.6073], ["N", "1a", 0.6071, 0.4666, 0.2301], ["N", "1a", 0.8584, 0.1614, 0.2261], ["N", "1a", 0.9209, 0.799, 0.603]], "relaxed_in": "r²SCAN+rVV10", "starting_structure": "a measured one from the Crystallography Open Database"}, "ground_state": {"method": "r²SCAN+rVV10", "program": "dft", "energy_above_hull_meV_per_atom": 172, "magnetic_order": "none"}, "notes_on_the_results": {"notes": ["Electrons, whose edge lies at the zone-boundary point k = (0, 0, 0.5): 1.67 mₑ at 4° from a, 1.85 at 5° from b and 510 normal to the ab plane, with a harmonic mean of 2.63. Their density-of-states mass, with all bands and valleys, is 2.95 mₑ. At the edge's own wavevector, the next band lies 0.47 eV higher. Among the states within 0.1 eV of the edge, that vertical distance falls to about 0.26 eV.", "Holes, whose edge lies at the zone-boundary point k = (0.5, 0, 0.5): 1.85 mₑ along a, 1200 at 4° from c and 6000 normal to the ac plane, with a harmonic mean of 5.55. Their density-of-states mass, with all bands and valleys, is 7.19 mₑ. At the edge's own wavevector, the next band lies 0.12 eV lower. Among the states within 0.1 eV of the edge, that vertical distance falls to about 0.11 eV.", "HSE06 puts the valence top at zone-boundary point k = (0.5, 0.5, 0.5), so the holes' masses may differ from these.", "The remaining notes are on the crystal's structure and ground state.", "Its volume ends 7% smaller than in the measured structure from which it began. The calculation leaves out thermal and zero-point expansion."], "on_the_method": {"known_error": "We have no test on crystals of molecules or on bands as narrow as its holes', whose masses depend strongly on the functional, and whose real carriers often hop as small polarons."}}, "run_times": {"this_property": ["r²SCAN+rVV10 single point with band energies, 6 runs (72 atoms, 20 k-points): from 20 s (bands at 1 k-point) to 2.7 min (bands at 320 k-points) on 16 vCPUs (Intel Xeon), summing to 10 min.", "BoltzTraP2, band interpolation and Boltzmann transport (72 atoms, 6 bands, 346 irreducible k-points): 4 s on 4 vCPUs (Intel Xeon).", "Together these used 2.7 vCPU-hours."]}}